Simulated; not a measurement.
{"formula": "Ba4PdAg", "space_group": "C2/c", "property": "orbital make-up of the electronic states", "method": {"name": "r²SCAN+rVV10, with Löwdin's projections of the states", "program": "our DFT code", "known_error": "In our tests on 61 crystals, our DFT code and VASP agreed within 0.05 eV on a centre and 1 point on a share nine times in ten, but another choice of orbitals often changes a share by 10 to 60% of itself, and typically moves a centre by 0.1 eV, or by 0.3 for an early metal's d and 0.7 for a metal's p."}, "notes": ["Our DFT code projects the states on free atoms' orbitals, made orthogonal by Löwdin's method, and our own script averages over energy, so counts and shares are approximate."], "caution": "Some of these results are doubtful; see the notes after them.", "structure": {"cell": {"a": 9.487, "b": 18.262, "c": 8.008, "beta": 125.66}, "sites": [["Ba", "8f", 0.2335, 0.1869, 0.2422], ["Ba", "8f", 0.2363, 0.0547, 0.7357], ["Pd", "4e", 0, 0.0692, 0.25], ["Ag", "4e", 0, 0.5715, 0.25]], "relaxed_in": "r²SCAN+rVV10", "starting_structure": "a calculated one from the Alexandria database"}, "values": {"filled_shells": null, "shares_at_the_fermi_level_percent": null}, "ground_state": {"method": "r²SCAN+rVV10", "program": "our DFT code", "energy_above_hull_meV_per_atom": 56, "magnetic_order": "ferromagnetic", "kind_of_order_is_decided_in_this_method": false}, "notes_on_the_results": {"notes": ["A run for this analysis departs from the ground state's: a moment differs by 0.35 μB. So one of the two isn't converged, or they are in different states. For that reason its figures, which follow, don't count as the crystal's values. Filled states per atom, of the shells that this analysis covers, with their centre, and in brackets their mean energies around the 10% and the 90% mark: Ba 5p, 6.0 electrons at −14.49 eV (−14.77 to −14.19); Pd 4d, 9.7 electrons at −3.03 eV (−3.15 to −2.92); Ag 4d, 9.9 electrons at −5.24 eV (−5.31 to −5.17). Energies are from the Fermi level, and states are counted down to −12 eV, or −17 for Ba 5p. A shell may have gaps between its marks, and a little weight in a distant band can pull either one far out.", "A run for this analysis departs from the ground state's: a moment differs by 0.35 μB. So one of the two isn't converged, or they are in different states. For that reason its figures, which follow, don't count as the crystal's values. States at the Fermi level, per eV and per atom of each element: Ba 5d 0.844, Pd 4d 0.044 and Ag 4d 0.015. So the states there are 69% Ba 5d, 1% Pd 4d and 30% in other orbitals. The d shell of Ba is wide enough to take in part of its neighbours' states, so its share can be too high. All the states, of both spins, per eV and atom: 0.818 at the Fermi level. Below it they average 0.652 over 0.3 eV and 0.556 over 1.5 eV, and above it 0.919 and 1.473. Within 1.5 eV of the Fermi level, and averaged over about 0.1 eV, that density is highest (2.18) at +0.90 eV. It is lowest (0.059) at the lower end of that range.", "The remaining notes are on the crystal's structure and ground state.", "The magnetic order is undecided, since no order with opposed spins was tried. DFT often gives a metal weak moments that the real one lacks, so this one's may not be real."]}, "run_times": {"this_property": ["Our DFT code, r²SCAN+rVV10 single point with density of states, 4 runs (12 atoms, 10×10×10 k-mesh for the density of states, spin-polarised): from 12 min (8×8×8 k-mesh) to 36 min (5×5×5 k-mesh) on 16 vCPUs, summing to 96 min.", "Of these, the runs added for the analysis of the shells (methods run: r²SCAN+rVV10) used 8.0 vCPU-hours.", "Of these, the runs added for the analysis of the Fermi level (methods run: r²SCAN+rVV10) used 17 vCPU-hours.", "A calculation may also rest on runs that weren't added for it."]}}